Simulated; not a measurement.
{"step": "SiCl2F2* → SiCl2F* + F*", "face": "NiSi(010)", "about": "Part of a network of reactions for the thermal atomic layer deposition of NiSi on itself. The slab was cut from the crystal at rev-vdW-DF2's lattice (a = 5.156, b = 3.364, c = 5.600 Å), and is 6.7 Å thick, with its lowest 40% of atoms held and Ni and Si outermost. In rev-vdW-DF2 its surface energy is 16% above that of the lowest face that was tried, (111), at chemical potentials midway between those of the film's equilibria with its two neighbouring solids. In rev-vdW-DF2's tests of this slab with Cl, CO and an adatom, a finer k-mesh than the energies' moved an energy of adsorption by up to 0.01 eV (0.9%), a wider cell (where the site was the same) by 0.05 eV (3.9%), and more held layers by 0.03 eV (2.3%), where the percentages are of those energies' mean size. Large adsorbates in the wide cell also shift the top atoms sideways, by up to 0.5 Å, which those tests don't cover. ", "method": "Plane-wave PAW DFT in our DFT code. rev-vdW-DF2 made the structures and vibrations, from starts that learned potentials proposed, and r²SCAN+rVV10, optB88-vdW and RPBE are single points on those structures. optB88-vdW is close kin to rev-vdW-DF2, so their agreement shows little, and RPBE has no dispersion, so it binds large fragments too weakly. A star marks what is adsorbed. Each fragment is alone in its cell on a clean face, where a film that grows is crowded and rough. Energies are electronic, with no zero-point energy unless they say so. The slab is Ni40Si40, with its lowest 32 atoms held, in a cell of 1.16 nm² by 25 Å, with a dipole correction. Its k-mesh is 2×2 shifted for structures and 3×3 shifted for energies, which are extrapolated from a Gaussian smearing of 0.2 eV. Each energy had a search for lower electronic states. rev-vdW-DF2's also tested for a magnet, and the other methods have spin only where it found one. Wavenumbers are with the slab held still, so by the reduced mass the stretch of a bond to one of its atoms is too low, by up to about half where that atom is much the lighter. Reactants and products are each at their lowest found, and apart, from runs that aren't among those timed here. For a metal complex that any cycle doses, a whole silane, H2, O2, O3 and N2O, that is only among the forms in which it lands from the gas. Free molecules and solids were relaxed in rev-vdW-DF2 too, in cells and meshes of their own, and each method has one cutoff for them and the slab. Atoms count as bonded within 1.22 times the sum of their covalent radii plus 0.1 Å, and hollows of different stacking aren't told apart.", "search": "The learned potential PET-MAD began 18 scans and 40 guesses with the bonds half made, and refined the lowest, which it also tried at 24 other places. Another learned potential climbed from 32 copies of the lowest tops. DFT tried 2 of the lowest paths, and a lower one may exist. Moves between sites and conformers are taken to be faster than the step. One calculator jumped between all these structures, which is the likely cause of any warning on its trajectory's energy.", "known_errors": ["Against 15 barriers of small molecules on Ru, Rh, Ir and NiAl, derived from measurements (three are those of functionals that match molecular beams, one of them RPBE), the mean absolute error was 0.41 eV (46% of the mean size) in rev-vdW-DF2, 0.50 (55%) in r²SCAN+rVV10, 0.35 (39%) in optB88-vdW and 0.16 (18%) in RPBE. On average rev-vdW-DF2 put the 7 from the gas 0.56 eV (77%) too low, the 5 splittings on the surface 0.29 eV (31%) too low and the 3 recombinations 0.28 eV (22%) too high. In rev-vdW-DF2, 29 differences between them of over 0.2 eV (0.87 on average) were 58% off, and 86% had the right sign. So rev-vdW-DF2 missed our pass mark (0.2 eV and 25%, with differences under 50% off and 85% right in sign). RPBE met it. Trends between faces are barely tested. No measured case had a halogen, a precursor or a large ligand, or was on Mo or a silicide.", "A random 162 steps were searched again on PET-MAD alone, about three times as hard and from another seed. In rev-vdW-DF2 its top was over 0.1 eV lower (about 14% of a typical barrier) in 24, and that much higher in 11. Only 10 of the lower ones were converged saddles that lead to the products, and those were at most 0.5 eV lower.", "As a test of the program alone, VASP made r²SCAN+rVV10 single points on the same structures for 1099 steps of smaller fragments without spin. Its barriers differed from our DFT code's by a mean 0.004 eV (0.6% of their mean size), and by at most 0.03."], "outcome": "On the lowest proposed path DFT couldn't converge this step's saddle, so the barrier is only an estimate, which may be too high or too low. The top is no stationary point: DFT relaxed it with its reacting coordinates held where PET-MAD's path was highest, and with springs on any other bond within the adsorbate that was about to part. Its distances from the slab were held too, as a first relaxation slid away from that point or was otherwise unsound. ", "reaction_energy_eV": {"rev-vdW-DF2": -0.95, "r²SCAN+rVV10": -1.13, "optB88-vdW": -0.9, "RPBE": -0.55, "range": "0.58 eV, 66% of their mean size (0.23 eV without RPBE)", "signs": "agree"}, "in_rev-vdW-DF2": {"apart": {"SiCl2F2*": "no bond to the slab", "F*": "F to 1 Si", "SiCl2F*": "Si to 1 Si; Cl to 1 Ni"}, "at_the_top": {"bonds_to_the_slab_Å": {"Si2–Si(s)": [2.68]}, "own_bonds_Å": {"F1–Si2": 1.64, "Si2–F3": 1.64, "Si2–Cl4": 2.09, "Si2–Cl5": 2.08}, "bader_charge_e": -0.37, "bader_charges_e": {"F1": -0.88, "Si2": 2.84, "F3": -0.88, "Cl4": -0.73, "Cl5": -0.72}, "work_function_eV": {"clean": 5.01, "with_it": 5.65}, "largest_move_of_a_slab_atom_Å": 0.17, "wavenumbers_cm-1": "82i 12 28 38 73 92 148 184 238 275 294 425 479 698 777", "structure_Å": "F1 0.00 0.00 1.97; Si2 0.29 1.51 2.54; F3 1.66 2.22 1.98; Cl4 1.15 0.87 4.34; Cl5 -1.26 2.66 3.34; Si(s) -0.73 2.22 0.17"}}, "notes": ["SiCl2F2* is taken as it lands from the gas, with no full bond from its Si to the slab. A form with one may be much lower, and may be the one in which it lands on another face.", "In RPBE the reactant lies above the free molecule at this structure, so that method's rates here mean little."], "run_times": ["a search for a fragment's poses with the learned potential PET-MAD (85 atoms): 623 s on 16 vCPUs (Intel Xeon).", "a search for a step's saddles with the learned potential PET-MAD (85 atoms): 1,959 s on 16 vCPUs (Intel Xeon).", "rev-vdW-DF2 search for a saddle and its ends in our DFT code, with the learned potential PET-MAD choosing the steps, 3 runs (85 atoms): 996 to 14,314 s each on 16 vCPUs (Intel Xeon).", "rev-vdW-DF2 relaxation of a slab in our DFT code (80 atoms): 40 s on 16 vCPUs (Intel Xeon).", "rev-vdW-DF2 single point on a slab in our DFT code, with a search for lower electronic states, 3 runs (80 to 85 atoms): 38 to 545 s each on 16 vCPUs (Intel Xeon).", "r²SCAN+rVV10 single point on a slab in our DFT code, with a search for lower electronic states, 2 runs (80 to 85 atoms): 196 to 477 s each on 16 vCPUs (AMD EPYC, Intel Xeon).", "optB88-vdW single point on a slab in our DFT code, with a search for lower electronic states, 2 runs (80 to 85 atoms): 35 to 105 s each on 16 vCPUs (AMD EPYC, Intel Xeon).", "RPBE single point on a slab in our DFT code, with a search for lower electronic states, 2 runs (80 to 85 atoms): 28 to 66 s each on 16 vCPUs (AMD EPYC, Intel Xeon).", "searches for saddles and their ends with a learned potential, and not DFT (85 atoms): 26 s on one shared H100.", "rev-vdW-DF2 relaxation of a held top in our DFT code, with the learned potential PET-MAD choosing the steps, 2 runs (85 atoms): 55 to 515 s each on 16 vCPUs (AMD EPYC, Intel Xeon).", "rev-vdW-DF2 force constants of an adsorbate by finite differences in our DFT code (85 atoms): 460 s on 16 vCPUs (AMD EPYC)."]}